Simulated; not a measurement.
{"formula": "BaCa2Ga2Al3", "space_group": "P6_3/mmc", "property": "relaxed structure and formation energy", "method": {"name": "r²SCAN", "program": "dft", "known_error": "On alloys and other crystals with few anions or none in our tests, it missed measured formation enthalpies by 0.05 eV per atom and volumes by 1.5% on average. Its competing phases and elements may have used any of our builds. Put on one zero, their energies agreed within 0.13 meV per atom in nine of ten, but about one magnetic run in fifty ended in another state."}, "notes": ["A learned potential took the relaxation's first steps, and DFT finished it. No distortion of lower symmetry was looked for, except any that an order of spins or orbitals brings, so the crystal may be unstable against one.", "The hull is built from a list of measured and predicted phases of these elements, in the same method. Most of those were relaxed by a learned potential and then loosely by DFT, which in a few left the potential's cell as it was.", "The states at the Fermi level are averaged over about 0.1 eV.", "The formation energy is relative to bcc Ba, fcc Ca, α-Ga and fcc Al.", "Our list of phases has no other structure of this formula, so none was compared."], "structure": {"cell": {"a": 5.673, "c": 13.923}, "sites": [["Ba", "2a", 0, 0, 0], ["Ca", "4f", "1/3", "2/3", 0.1261], ["Ga", "4f", "1/3", "2/3", 0.6016], ["Al", "6h", 0.8377, 0.6754, 0.25]], "relaxed_in": "r²SCAN", "before_relaxation": {"source": "a calculated one, made by putting other elements into a structure from the Materials Project or the Crystallography Open Database and relaxing it with the learned potential PET-OMat", "space_group": "P6_3/mmc", "cell": {"a": 5.715, "c": 13.994}, "sites": [["Ba", "2a", 0, 0, 0], ["Ca", "4f", "1/3", "2/3", 0.1275], ["Ga", "4f", "1/3", "2/3", 0.6004], ["Al", "6h", 0.8383, 0.6766, 0.25]]}}, "values": {"formation_energy_eV_per_atom": -0.473, "energy_above_hull_meV_per_atom": 0, "cohesive_energy_eV_per_atom": 3.31, "band_gap_eV": 0.0, "states_at_fermi_level_per_eV_per_atom": 0.31, "unenhanced_sommerfeld_coefficient_mJ_per_K2_per_mol_of_atoms": 0.73, "density_g_per_cm3": 3.75, "volume_Å3_per_atom": 24.25, "magnetic_order": "none", "dimensions_of_bonding": 3, "is_polar": false, "nearest_neighbours_Å": {"Ga–Al": 2.66, "Ca–Ga": 3.17, "Ba–Ga": 3.57}, "neighbours": {"Ba": "6 Ga at 3.57 Å, 6 Ca at 3.72 Å and 6 Al at 3.83 Å", "Ca": "4 Ga (1 at 3.17 and 3 at 3.29 Å), 6 Al at 3.32 Å, 1 Ca at 3.45 Å and 3 Ba at 3.72 Å", "Ga": "3 Al at 2.66 Å, 4 Ca (1 at 3.17 and 3 at 3.29 Å) and 3 Ba at 3.57 Å", "Al": "2 Ga at 2.66 Å, 4 Al (2 at 2.76 and 2 at 2.91 Å), 4 Ca at 3.32 Å and 2 Ba at 3.83 Å [icosahedron]"}, "lowest_mixture_of_other_formulas": [{"formula": "Ca3Ga3Al2", "space_group": "Cmcm", "share_of_atoms": 0.471, "formation_energy_eV_per_atom": -0.508, "structure_is_from": "Alexandria"}, {"formula": "CaAl2", "space_group": "Fd-3m", "share_of_atoms": 0.221, "formation_energy_eV_per_atom": -0.363, "structure_is_from": "the Materials Project"}, {"formula": "Ba3Ga2Al3", "space_group": "P6_3/mmc", "share_of_atoms": 0.176, "formation_energy_eV_per_atom": -0.426, "structure_is_from": "the Materials Project"}, {"formula": "Ba4Ga2Al3", "space_group": "P6_3/mmc", "share_of_atoms": 0.132, "formation_energy_eV_per_atom": -0.398, "structure_is_from": "our own calculations"}], "energy_above_that_mixture_meV_per_atom": -26}, "notes_on_the_results": {"notes": ["No moments survive from a start with parallel spins."]}, "run_times": {"relaxation_and_ground_state": ["The learned potential PET-MAD, first guess at the structure, which DFT may not use (16 atoms): 9 s on 4 vCPUs (AMD EPYC).", "r²SCAN single point, 4 runs (16 atoms): from 10 s (108 k-points, light settings) to 22 s (324 k-points) on 4 vCPUs (AMD EPYC), summing to 65 s.", "r²SCAN relaxation (16 atoms, 147 k-points, 4 steps): 9 s on 16 vCPUs (AMD EPYC).", "r²SCAN single point with band energies (16 atoms, 147 k-points, bands at 71 k-points): 13 s on 16 vCPUs (AMD EPYC).", "Together these used 11 vCPU-minutes."]}}